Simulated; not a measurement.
{"material": "amorphous SiO₂/largely crystalline HfO₂ with an oxide layer of 75% Ce and 25% Lu", "family": "dipole layers between amorphous silica and largely crystalline hafnia", "design": {"dopant": "Lu", "codopant": "Ce", "share": 75}, "added_cations_1e14_per_cm2": {"Ce": 5.44, "Lu": 1.81}, "method": "Learned potentials made this structure. NEP89 quenched the two films, and PET-MAD relaxed them, and then, with every mass set to 25 u, melted the middle of the stack at 5000 K, held it at 3200 K for 4.5 ps, cooled it to 1400 K in 9 ps and then to 100 K, and relaxed it. r²SCAN at 500 eV (PAW, Γ point, dipole correction) then relaxed it for up to 12 steps, towards 0.12 eV/Å. Atoms tagged 0 stayed where the potentials put them, and those tagged 2 moved as one body. The undoped stacks' and crystalline oxides' values were calculated beforehand in the DFT code, with the same PAW files. A threshold shift is the vacuum step of a blank, which is the same stack with a layer of HfO₂, less this stack's.", "check_against_measurements": "This method missed its check: for six elements, differences between mean shifts were 0.32 V off, where 0.25 was allowed and predicting no change gives 0.44. That supports a large change's direction, and not its size. The other quantities are unchecked. No measured shift was compared for Ce. No measured shift was compared for Lu.", "limits": "There is no silicon channel, gate metal or fixed charge, and the layer was put at the interface by hand. The potentials have no explicit long-range electrostatics. PET-MAD's energies favour large dipoles more than r²SCAN's do, so it probably exaggerates differences between layers. The slab's free faces can set its gap. The melt's height is fixed by an assumed volume for each oxide, which the added thickness mostly repeats.", "note": "This is one small glass. Its step scatters from glass to glass by 0.6 to 1.2 V, depending on the layer, so only the mean of many is a prediction. A state's shares are as the DFT code divides it among the atoms, and another division would give other shares.", "zero_of_the_shifts": "The blank only adds HfO₂ to HfO₂, which should shift nothing, yet its vacuum step lies 0.26 ± 0.05 V from that of the stack with no layer, for an unknown cause. So the zero of these shifts is unsure by about that much, and those from the blank were mostly more negative than the measured ones.", "threshold_shift_of_all_cells_V": {"mean": -0.427, "standard_error": 0.062, "cells": 127, "mean_from_the_stack_with_no_layer": -0.159}, "r2SCAN": {"vacuum_step_hafnia_less_silica_eV": -1.378, "slab_gap_eV": 1.427, "highest_filled_state_shares": {"Si": 0.0, "O": 0.92, "Hf": 0.03, "Ce": 0.03, "Lu": 0.01}, "lowest_empty_state_shares": {"Si": 0.0, "O": 0.04, "Hf": 0.0, "Ce": 0.96, "Lu": 0.0}, "threshold_shift_V": -0.04, "largest_force_left_eV_per_angstrom": 0.087, "dopants": {"Ce": {"effective_coordination_number": 5.16, "oxygen_bond_angstrom": 2.229, "share_of_its_oxygens_on_Si": 0.41, "share_of_its_oxygens_on_Hf": 0.59}, "Lu": {"effective_coordination_number": 4.77, "oxygen_bond_angstrom": 2.199, "share_of_its_oxygens_on_Si": 0.67, "share_of_its_oxygens_on_Hf": 0.33}}, "Si_O_Si_bridges": 41, "oxygens_on_one_Si": 16, "O_O_bonds": 0}, "structure_from_the_learned_potentials": {"cell_angstrom": [10.5, 10.5, 29.0], "elements": "Si O O Si Si Si Si O O Si Si O Si O O O O O O Si O O Si O O O O Si O Si O Si O O O O O O Si O O O Si O Si O Si Si O Si O Si Si O O Si O O O O O O O Si O Si O O O O O O O O O Hf Hf Hf O O O Hf O Hf O Hf O Hf Hf Hf O O O Hf O O Hf Hf O O Hf Hf O O O Hf O O Hf O O Hf O O O O O Hf Hf O O Hf O O Hf O O Hf Hf O O O O O O O O O O O Hf O O O Ce O O O O O O Ce Lu Ce O O Lu Ce O Ce O O O O O Ce O", "tags": "00011000001101010111011001100101111101110100111110001101111001001010101012121222221222212211211211212121112211121121212211221222211121121121112211111111111111111111111", "positions_angstrom": [[0.76, 0.581, 5.755], [4.452, 4.374, 7.921], [8.65, 3.185, 6.644], [3.872, 4.171, 14.322], [6.317, 7.024, 10.427], [4.683, 7.5, 6.454], [5.706, 1.906, 5.847], [0.191, 9.733, 6.461], [2.17, 0.05, 5.102], [8.631, 1.666, 6.055], [6.143, 9.288, 14.65], [4.75, 7.144, 10.132], [9.533, 9.768, 7.604], [7.952, 3.167, 14.428], [4.379, 6.017, 5.841], [2.227, 4.396, 14.361], [1.183, 1.844, 6.68], [1.465, 1.057, 10.127], [10.302, 3.979, 15.196], [5.524, 4.382, 11.597], [5.341, 3.475, 5.583], [5.615, 10.115, 9.259], [3.55, 10.096, 12.943], [3.704, 10.429, 7.357], [3.813, 7.754, 7.81], [9.961, 6.898, 18.214], [6.819, 8.458, 10.959], [9.352, 4.511, 7.248], [2.787, 3.875, 5.944], [1.322, 3.979, 15.733], [4.206, 8.718, 5.464], [8.634, 7.78, 14.435], [10.153, 9.971, 9.062], [2.411, 8.873, 12.75], [4.432, 4.575, 12.826], [6.626, 3.402, 12.235], [7.197, 1.58, 5.304], [6.865, 0.52, 11.465], [3.428, 4.191, 9.252], [6.401, 5.817, 11.54], [8.646, 0.603, 7.297], [2.594, 3.307, 10.719], [1.56, 3.396, 6.891], [2.054, 3.38, 8.437], [3.392, 7.193, 9.291], [9.989, 7.966, 13.553], [1.58, 8.192, 11.482], [2.872, 1.68, 10.695], [2.362, 8.21, 10.041], [7.62, 7.162, 7.603], [9.89, 1.242, 5.062], [4.726, 0.668, 8.387], [5.95, 9.848, 10.861], [9.502, 0.563, 14.088], [8.622, 8.436, 7.6], [0.121, 0.157, 10.431], [7.168, 6.707, 9.091], [3.953, 1.528, 9.511], [9.986, 3.573, 18.106], [9.582, 4.357, 8.844], [0.354, 4.46, 6.612], [0.432, 9.41, 11.415], [4.675, 0.869, 5.127], [4.265, 4.461, 6.296], [9.679, 1.343, 11.015], [3.661, 10.243, 5.732], [2.745, 5.698, 9.37], [8.454, 5.859, 7.019], [1.148, 6.72, 11.888], [5.608, 1.663, 7.464], [4.812, 4.125, 10.217], [6.298, 7.531, 6.716], [4.564, 5.229, 20.144], [6.582, 1.729, 23.936], [7.358, 4.955, 16.267], [5.144, 1.728, 22.41], [6.329, 1.697, 18.444], [10.399, 5.223, 22.406], [6.256, 10.477, 22.124], [9.027, 5.222, 23.874], [3.73, 6.983, 21.931], [10.394, 1.727, 22.407], [10.118, 5.182, 20.288], [5.142, 8.729, 22.416], [3.728, 10.481, 21.928], [7.729, 10.476, 23.508], [8.988, 3.468, 21.923], [3.696, 7.191, 19.828], [7.732, 6.975, 23.509], [7.733, 3.472, 23.506], [7.593, 8.775, 19.957], [4.153, 2.631, 14.754], [3.771, 8.733, 23.888], [0.71, 5.29, 18.475], [2.058, 6.612, 18.971], [8.982, 6.978, 21.924], [3.606, 0.055, 19.708], [8.882, 10.427, 19.823], [1.33, 8.728, 23.935], [2.49, 8.918, 19.736], [2.479, 6.978, 23.513], [8.751, 3.506, 19.848], [6.265, 3.476, 22.115], [10.186, 1.881, 20.21], [4.984, 8.831, 20.218], [3.667, 3.324, 19.818], [1.016, 3.475, 22.115], [6.588, 5.224, 23.936], [8.622, 3.222, 16.39], [1.239, 8.865, 16.139], [4.831, 3.178, 18.156], [2.481, 3.475, 23.51], [2.402, 0.402, 17.79], [4.598, 9.628, 11.702], [1.008, 6.977, 22.122], [4.808, 7.218, 18.164], [1.006, 10.478, 22.122], [8.678, 7.021, 19.78], [2.477, 10.479, 23.512], [9.023, 8.727, 23.879], [7.485, 3.437, 18.227], [6.225, 8.778, 18.361], [3.772, 1.728, 23.885], [3.737, 3.474, 21.927], [0.943, 1.847, 18.447], [6.257, 6.978, 22.125], [1.336, 5.225, 23.936], [10.393, 8.728, 22.408], [5.148, 5.225, 22.412], [8.678, 6.137, 14.329], [4.959, 1.702, 20.278], [10.1, 8.666, 20.276], [8.979, 10.478, 21.922], [2.54, 0.259, 14.305], [1.944, 3.755, 18.971], [6.583, 8.727, 23.938], [7.663, 10.387, 18.084], [7.559, 5.262, 19.936], [1.33, 1.731, 23.937], [2.382, 1.617, 19.963], [8.228, 0.166, 16.05], [1.46, 5.294, 16.629], [3.776, 5.226, 23.88], [9.022, 1.722, 23.881], [0.226, 3.467, 10.368], [6.969, 1.772, 16.483], [4.816, 5.102, 15.265], [4.98, 0.102, 18.168], [7.666, 1.664, 19.984], [7.345, 7.091, 18.12], [6.211, 9.172, 16.26], [0.946, 8.652, 18.105], [0.62, 9.66, 14.281], [8.094, 1.579, 12.816], [10.074, 4.194, 12.088], [7.012, 0.128, 14.33], [0.164, 5.691, 13.451], [3.531, 1.038, 16.013], [10.393, 0.036, 18.492], [6.809, 4.972, 14.216], [3.198, 1.058, 12.125], [9.611, 1.483, 16.588], [8.91, 8.752, 15.705], [7.016, 8.019, 14.016], [4.629, 9.617, 14.185], [6.126, 5.301, 18.072], [1.802, 2.593, 16.46]]}, "structure_after_r2SCAN": {"cell_angstrom": [10.5, 10.5, 29.0], "elements": "Si O O Si Si Si Si O O Si Si O Si O O O O O O Si O O Si O O O O Si O Si O Si O O O O O O Si O O O Si O Si O Si Si O Si O Si Si O O Si O O O O O O O Si O Si O O O O O O O O O Hf Hf Hf O O O Hf O Hf O Hf O Hf Hf Hf O O O Hf O O Hf Hf O O Hf Hf O O O Hf O O Hf O O Hf O O O O O Hf Hf O O Hf O O Hf O O Hf Hf O O O O O O O O O O O Hf O O O Ce O O O O O O Ce Lu Ce O O Lu Ce O Ce O O O O O Ce O", "tags": "00011000001101010111011001100101111101110100111110001101111001001010101012121222221222212211211211212121112211121121212211221222211121121121112211111111111111111111111", "positions_angstrom": [[0.76, 0.581, 5.755], [4.452, 4.374, 7.921], [8.65, 3.185, 6.644], [3.876, 4.306, 14.269], [6.341, 7.105, 10.414], [4.683, 7.5, 6.454], [5.706, 1.906, 5.847], [0.191, 9.733, 6.461], [2.17, 0.05, 5.102], [8.631, 1.666, 6.055], [6.185, 9.848, 14.717], [4.77, 7.235, 10.148], [9.533, 9.768, 7.604], [8.108, 3.625, 14.412], [4.379, 6.017, 5.841], [2.269, 4.645, 14.321], [1.183, 1.844, 6.68], [1.518, 1.141, 10.086], [10.412, 4.603, 15.246], [5.537, 4.498, 11.576], [5.341, 3.475, 5.583], [5.564, 10.161, 9.34], [3.636, 10.25, 12.901], [3.704, 10.429, 7.357], [3.813, 7.754, 7.81], [10.368, 7.669, 18.262], [6.932, 8.522, 10.896], [9.352, 4.511, 7.248], [2.787, 3.875, 5.944], [1.448, 4.467, 15.757], [4.206, 8.718, 5.464], [8.624, 8.223, 14.404], [10.17, 10.004, 9.064], [2.569, 8.962, 12.723], [4.43, 4.66, 12.769], [6.643, 3.514, 12.197], [7.197, 1.58, 5.304], [7.025, 0.608, 11.414], [3.449, 4.234, 9.248], [6.421, 5.929, 11.558], [8.646, 0.603, 7.297], [2.629, 3.388, 10.7], [1.56, 3.396, 6.891], [2.054, 3.38, 8.437], [3.409, 7.242, 9.303], [9.999, 8.262, 13.512], [1.658, 8.331, 11.502], [2.93, 1.769, 10.6], [2.397, 8.29, 10.037], [7.62, 7.162, 7.603], [9.89, 1.242, 5.062], [4.726, 0.668, 8.387], [6.074, 9.922, 10.905], [9.556, 0.942, 13.968], [8.622, 8.436, 7.6], [0.17, 0.258, 10.389], [7.164, 6.701, 9.084], [3.954, 1.671, 9.379], [10.347, 4.205, 18.154], [9.582, 4.357, 8.844], [0.354, 4.46, 6.612], [0.541, 9.585, 11.44], [4.675, 0.869, 5.127], [4.265, 4.461, 6.296], [9.741, 1.485, 10.926], [3.661, 10.243, 5.732], [2.761, 5.744, 9.372], [8.454, 5.859, 7.019], [1.148, 6.884, 11.911], [5.608, 1.663, 7.464], [4.846, 4.215, 10.197], [6.298, 7.531, 6.716], [4.918, 5.974, 20.248], [6.954, 2.47, 24.012], [7.382, 5.441, 16.267], [5.516, 2.469, 22.486], [6.608, 2.401, 18.51], [10.771, 5.964, 22.482], [6.628, 11.218, 22.2], [9.398, 5.963, 23.95], [4.102, 7.724, 22.007], [10.766, 2.468, 22.484], [10.506, 5.916, 20.309], [5.513, 9.47, 22.492], [4.1, 11.222, 22.004], [8.101, 11.217, 23.584], [9.36, 4.208, 21.999], [4.025, 7.887, 19.899], [8.104, 7.716, 23.585], [8.104, 4.213, 23.582], [7.95, 9.475, 20.07], [4.091, 2.776, 14.736], [4.142, 9.474, 23.964], [1.076, 6.001, 18.46], [2.445, 7.366, 18.854], [9.354, 7.718, 22.0], [3.966, 0.765, 19.837], [9.184, 11.143, 19.879], [1.702, 9.469, 24.012], [2.824, 9.609, 19.906], [2.851, 7.718, 23.589], [9.135, 4.204, 19.9], [6.637, 4.217, 22.191], [10.556, 2.619, 20.327], [5.328, 9.509, 20.31], [4.038, 4.072, 19.922], [1.387, 4.216, 22.191], [6.959, 5.964, 24.012], [8.81, 3.783, 16.405], [1.592, 9.967, 16.182], [5.245, 3.98, 18.319], [2.853, 4.216, 23.586], [2.728, 1.032, 18.05], [4.846, 9.647, 11.903], [1.38, 7.718, 22.198], [5.166, 7.901, 18.261], [1.378, 11.219, 22.198], [9.061, 7.726, 19.841], [2.849, 11.22, 23.588], [9.394, 9.468, 23.955], [7.865, 4.098, 18.289], [6.553, 9.461, 18.479], [4.144, 2.469, 23.961], [4.109, 4.215, 22.003], [1.341, 2.585, 18.65], [6.629, 7.719, 22.201], [1.707, 5.966, 24.012], [10.765, 9.469, 22.484], [5.52, 5.966, 22.488], [8.547, 6.581, 14.292], [5.316, 2.432, 20.361], [10.476, 9.408, 20.312], [9.35, 11.219, 21.998], [2.433, 0.553, 13.973], [2.328, 4.51, 19.037], [6.954, 9.468, 24.015], [8.003, 10.998, 18.098], [7.945, 5.958, 20.003], [1.702, 2.472, 24.013], [2.768, 2.38, 20.123], [8.303, 0.742, 16.025], [1.716, 5.804, 16.593], [4.148, 5.967, 23.957], [9.394, 2.463, 23.957], [0.28, 3.561, 10.362], [7.14, 2.398, 16.546], [4.814, 5.276, 15.172], [5.351, 0.75, 18.339], [8.019, 2.348, 20.014], [7.73, 7.791, 18.202], [6.387, 9.789, 16.323], [1.289, 9.447, 18.302], [0.557, 9.981, 14.25], [8.143, 1.91, 12.705], [10.014, 4.322, 12.042], [6.99, 0.714, 14.338], [-0.026, 5.945, 13.384], [3.183, 1.157, 15.86], [10.687, 0.835, 18.542], [6.77, 5.226, 14.237], [3.453, 1.121, 11.935], [9.705, 2.041, 16.399], [9.065, 9.279, 15.586], [7.036, 8.599, 14.038], [4.602, 10.046, 14.334], [6.503, 5.98, 18.21], [1.862, 3.083, 16.535]]}, "run_times": ["melt and quench of 2 cells with the learned potential PET-MAD, 64 runs (167 atoms): 2,022 to 11,481 s each on 4 vCPUs (AMD EPYC, Intel Xeon).", "r²SCAN relaxation, 128 runs (167 atoms): 419 to 11,751 s each on 16 vCPUs (AMD EPYC, Intel Xeon).", "HSE06 single point, 4 runs (167 atoms): 603 to 1,278 s each on 16 vCPUs (AMD EPYC, Intel Xeon)."]}